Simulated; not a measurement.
{"formula": "Ba2Sr4Pd", "space_group": "P2/m", "property": "orbital make-up of the electronic states", "method": {"name": "r²SCAN, with Löwdin's projections of the states", "program": "our DFT code", "known_error": "In our tests on 61 crystals, our DFT code and VASP agreed within 0.05 eV on a centre and 1 point on a share nine times in ten, but another choice of orbitals often changes a share by 10 to 60% of itself, and typically moves a centre by 0.1 eV, or by 0.3 for an early metal's d and 0.7 for a metal's p."}, "notes": ["Our DFT code projects the states on free atoms' orbitals, made orthogonal by Löwdin's method, and our own script averages over energy, so counts and shares are approximate.", "The remaining notes are on the crystal's structure and ground state.", "r²SCAN can give a metal moments that are too large, or that the real one lacks, and can choose the wrong order."], "caution": "Some of these results are doubtful; see the notes after them.", "values": {"filled_shells": null, "shares_at_the_fermi_level_percent": null}, "structure": {"cell": {"a": 7.858, "b": 4.246, "c": 11.369, "beta": 106.03}, "sites": [["Ba", "2m", 0.2552, 0, 0.5071], ["Sr", "2m", 0.1222, 0, 0.8531], ["Sr", "2n", 0.3688, 0.5, 0.179], ["Pd", "1b", 0, 0.5, 0]], "relaxed_in": "r²SCAN", "starting_structure": "a calculated one from the Alexandria database"}, "ground_state": {"method": "r²SCAN", "program": "our DFT code", "energy_above_hull_meV_per_atom": 59, "magnetic_order": "ferromagnetic", "kind_of_order_is_decided_in_this_method": false}, "notes_on_the_results": {"notes": ["A run for this analysis departs from the ground state's: a moment differs by 0.83 μB. So one of the two isn't converged, or they are in different states. For that reason its figures, which follow, don't count as the crystal's values. Filled states per atom, of the shells that this analysis covers, with their centre, and in brackets their mean energies around the 10% and the 90% mark: Ba 5p, 6.0 electrons at −14.78 eV (−15.07 to −14.58); Pd 4d, 9.8 electrons at −2.97 eV (−3.11 to −2.81). Energies are from the Fermi level, and states are counted down to −12 eV, or −17 for Ba 5p. A shell may have gaps between its marks, and a little weight in a distant band can pull either one far out.", "A run for this analysis departs from the ground state's: a moment differs by 0.83 μB. So one of the two isn't converged, or they are in different states. For that reason its figures, which follow, don't count as the crystal's values. States at the Fermi level, per eV and per atom of each element: Ba 5d 0.877, Sr 4d 0.454 and Pd 4d 0.040. So the states there are 39% Ba 5d, 40% Sr 4d, 1% Pd 4d and 20% in other orbitals. The d shells of Ba and Sr are wide enough to take in part of their neighbours' states, so their shares can be too high. All the states, of both spins, per eV and atom: 0.649 at the Fermi level. Below it they average 0.797 over 0.3 eV and 0.784 over 1.5 eV, and above it 0.711 and 1.386. Within 1.5 eV of the Fermi level, and averaged over about 0.1 eV, that density is highest (1.87) at +1.05 eV. It is lowest (0.38) at the lower end of that range.", "The remaining notes are on the crystal's structure and ground state.", "The magnetic order is undecided, since a rougher run with opposed spins, which are slight within the atomic spheres, ended near or below parallel spins and wasn't followed up."]}, "run_times": {"this_property": ["Our DFT code, r²SCAN single point with density of states, 8 runs (7 atoms, 864-point k-mesh for the density of states, spin-polarised): from 2.5 min (180 k-points) to 11 min (455 k-points) on 16 vCPUs (AMD EPYC), summing to 52 min.", "Of these, the runs added for the analysis of the shells (methods run: r²SCAN) used 6.8 vCPU-hours.", "Of these, the runs added for the analysis of the Fermi level (methods run: r²SCAN) used 7.0 vCPU-hours.", "A calculation may also rest on runs that weren't added for it."]}}